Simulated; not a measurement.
{"formula": "N3H13S2O8", "space_group": "C2/c", "property": "refractive index and optical absorption", "method": {"name": "r²SCAN+rVV10 by independent particles, moved to HSE06's gap, without excitons, local fields, phonons or spin–orbit coupling", "program": "dft", "known_error": "In our tests on three crystals of molecules or rare-gas atoms the refractive index was 6 to 9% too high, partly because their relaxed cells are denser than the measured ones."}, "notes": ["The onsets rest on HSE06's gap, which is too narrow in such crystals, and leave out excitons, which lower a real edge and so take back much of that error, or reverse it. In our two tests, that gap lay 0.3 and 0.4 eV above the measured edge of absorption.", "The remaining notes are on the crystal's structure and ground state.", "In a crystal of molecules, the gap in r²SCAN+rVV10 was typically 35 to 45% narrower than by G₀W₀ in our tests."], "values": {"refractive_index_at_long_wavelengths": 1.55, "electronic_permittivity": 2.39, "refractive_index_at_589_nm": 1.56, "refractive_index_at_589_nm_by_polarisation": {"at 24° from a": 1.54, "at 14° from c": 1.56, "along b": 1.57}, "birefringence_at_long_wavelengths": 0.035, "birefringence_at_589_nm": 0.036, "abbe_number": 87, "onset_of_direct_absorption_at_1_per_μm_eV": 8.85, "onset_above_band_gap_eV": 1.38, "onset_of_direct_absorption_at_10_per_μm_eV": 9.5, "direct_absorption_at_589_nm_per_μm": 0, "efficiency_of_an_ideal_solar_cell_0.5_μm_thick_by_direct_absorption_percent": 0.0}, "measured": ["Measured: refractive index 1.526 (letovicite, single crystal, at 589 nm, single listed index)."], "structure": {"cell": {"a": 15.307, "b": 5.698, "c": 9.961, "beta": 99.96}, "sites": [["N", "4e", 0, 0.2807, 0.25], ["N", "8f", 0.1937, 0.2928, 0.6468], ["H", "4a", 0, 0, 0], ["H", "8f", 0.0363, 0.3844, 0.324], ["H", "8f", 0.0445, 0.179, 0.2107], ["H", "8f", 0.1567, 0.3651, 0.561], ["H", "8f", 0.1875, 0.1126, 0.6422], ["H", "8f", 0.172, 0.3531, 0.7325], ["H", "8f", 0.2419, 0.1534, 0.3515], ["S", "8f", 0.1147, 0.2045, 0.9587], ["O", "8f", 0.0139, 0.1825, 0.9457], ["O", "8f", 0.1315, 0.4346, 0.8994], ["O", "8f", 0.1529, 0.1956, 0.1047], ["O", "8f", 0.1456, 0.0103, 0.8831]], "relaxed_in": "r²SCAN+rVV10", "starting_structure": "a calculated one from the Materials Project"}, "ground_state": {"method": "r²SCAN+rVV10", "program": "dft", "energy_above_hull_meV_per_atom": 0, "magnetic_order": "none"}, "notes_on_the_results": {"notes": ["Every transition is moved up by 1.33 eV, which makes the least direct gap 7.49 eV, as in HSE06. That is also its band gap, to within 0.02 eV.", "The transition across r²SCAN+rVV10's least direct gap, at Γ, is forbidden or nearly so: its Kane energy 2|p|²/m is under 0.01 eV. The first transition at that point whose mean Kane energy is 1 eV or more lies 1.53 eV higher.", "Direct absorption that is under 1 per μm, but can still matter in a thick piece, begins at the least direct gap of 7.49 eV.", "Some polarisation reaches 1 per μm at 8.79 eV, and at 8.89 eV all of them do, a spread of 0.10 eV. The first polarisation lies at 34° from a and the last at 50° from c, 85° apart.", "Up to 14 eV, the mean ε₂, smoothed by 0.1 eV, has peaks of 3.3 at 10.9 eV and 2.5 at 12.7 eV."]}, "run_times": {"this_property": ["HSE06 single point with band energies (52 atoms, 15 k-points, bands at 6 k-points): 18 s on 16 vCPUs (AMD EPYC).", "r²SCAN+rVV10 single point with independent-particle optics (52 atoms, 45 k-points, 208 bands, k·p interpolation between the k-points): 21 s on 16 vCPUs (AMD EPYC).", "r²SCAN+rVV10 single point with independent-particle optics (52 atoms, 45 k-points, 1 k-point for the optics, 85 empty bands): 32 s on 16 vCPUs (Intel Xeon).", "Together these used 19 vCPU-minutes."]}}